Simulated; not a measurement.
{"step": "SiClF3* → SiClF2* + F*", "face": "δ-Ni₂Si(100)", "about": "Part of a network of reactions for the thermal atomic layer deposition of Ni2Si on itself. The slab was cut from the crystal at rev-vdW-DF2's lattice (a = 5.016, b = 3.715, c = 7.040 Å), and is 6.9 Å thick, with its lowest 44% of atoms held and Ni outermost. In rev-vdW-DF2 it had the lowest surface energy, by only 1 to 3%, of 57 endings of 9 low-index faces that aren't polar, each in its smallest cell, at chemical potentials midway between those of the film's equilibria with its two neighbouring solids. In rev-vdW-DF2's tests of this slab with Cl, CO and an adatom, a finer k-mesh than the energies' moved an energy of adsorption by up to 0.007 eV (0.5%), a wider cell (where the site was the same) by 0.009 eV (0.7%), and more held layers by 0.07 eV (5.0%), where the percentages are of those energies' mean size. The film is taken to be this form of the crystal, though it may grow in another, or be amorphous.", "method": "Plane-wave PAW DFT in our DFT code. rev-vdW-DF2 made the structures and vibrations, from starts that learned potentials proposed, and r²SCAN+rVV10, optB88-vdW and RPBE are single points on those structures. optB88-vdW is close kin to rev-vdW-DF2, so their agreement shows little, and RPBE has no dispersion, so it binds large fragments too weakly. A star marks what is adsorbed. Each fragment is alone in its cell on a clean face, where a film that grows is crowded and rough. Energies are electronic, with no zero-point energy unless they say so. The slab is Ni48Si24, with its lowest 32 atoms held, in a cell of 1.05 nm² by 25 Å, with a dipole correction. Its k-mesh is 2×2 shifted for structures and 3×3 for energies, which are extrapolated from a Gaussian smearing of 0.2 eV. Each energy had a search for lower electronic states. rev-vdW-DF2's also tested for a magnet, and the other methods have spin only where it found one. Wavenumbers are with the slab held still, so by the reduced mass the stretch of a bond to one of its atoms is too low, by up to about half where that atom is much the lighter. Reactants and products are each at their lowest found, and apart, from runs that aren't among those timed here. For a metal complex that any cycle doses, a whole silane, H2, O2, O3 and N2O, that is only among the forms in which it lands from the gas. Free molecules and solids were relaxed in rev-vdW-DF2 too, in cells and meshes of their own, and each method has one cutoff for them and the slab. Atoms count as bonded within 1.22 times the sum of their covalent radii plus 0.1 Å, and hollows of different stacking aren't told apart.", "search": "The learned potential PET-MAD began 18 scans and 40 guesses with the bonds half made, and refined the lowest, which it also tried at 24 other places. Another learned potential climbed from 32 copies of the lowest tops. DFT tried 4 of the lowest paths, and a lower one may exist. Moves between sites and conformers are taken to be faster than the step. One calculator jumped between all these structures, which is the likely cause of any warning on its trajectory's energy.", "known_errors": ["Against 15 barriers of small molecules on Ru, Rh, Ir and NiAl, derived from measurements (three are those of functionals that match molecular beams, one of them RPBE), the mean absolute error was 0.41 eV (46% of the mean size) in rev-vdW-DF2, 0.50 (55%) in r²SCAN+rVV10, 0.35 (39%) in optB88-vdW and 0.16 (18%) in RPBE. On average rev-vdW-DF2 put the 7 from the gas 0.56 eV (77%) too low, the 5 splittings on the surface 0.29 eV (31%) too low and the 3 recombinations 0.28 eV (22%) too high. In rev-vdW-DF2, 29 differences between them of over 0.2 eV (0.87 on average) were 58% off, and 86% had the right sign. So rev-vdW-DF2 missed our pass mark (0.2 eV and 25%, with differences under 50% off and 85% right in sign). RPBE met it. Trends between faces are barely tested. No measured case had a halogen, a precursor or a large ligand, or was on Mo or a silicide.", "A random 162 steps were searched again on PET-MAD alone, about three times as hard and from another seed. In rev-vdW-DF2 its top was over 0.1 eV lower (about 14% of a typical barrier) in 24, and that much higher in 11. Only 10 of the lower ones were converged saddles that lead to the products, and those were at most 0.5 eV lower.", "As a test of the program alone, VASP made r²SCAN+rVV10 single points on the same structures for 1099 steps of smaller fragments without spin. Its barriers differed from our DFT code's by a mean 0.004 eV (0.6% of their mean size), and by at most 0.03."], "outcome": "The top is a saddle that was converged on DFT's forces, with a negative curvature along its mode. DFT relaxations from its two sides gave the structures before and after it. Those could stop at 0.05 eV/Å, so either may be a shelf and no true minimum. It's the highest point of a path of several stages, not all of which DFT followed.", "top_above_the_reactants_eV": {"r²SCAN+rVV10": 0.89, "optB88-vdW": 0.79, "RPBE": 1.05}, "top_above_the_free_molecule_eV": {"r²SCAN+rVV10": 0.23, "optB88-vdW": 0.24, "RPBE": 1.17, "signs": "agree"}, "reaction_energy_eV": {"rev-vdW-DF2": -0.42, "r²SCAN+rVV10": -0.33, "optB88-vdW": -0.41, "signs": "agree"}, "rates": {"about": "By transition-state theory, at kT/h over the highest in free energy of the top and the two sides, with no tunnelling, diffusion or count of equivalent paths. Where two fragments meet, a constant is per site, and is to be multiplied by both coverages. The adsorbate's atoms vibrate harmonically on a rigid slab, with imaginary modes and those under 50 cm⁻¹ raised to that, which understates the entropy of what is loosely bound.", "°C": [200, 300, 400], "forward": {"rev-vdW-DF2_zero_point_change_to_the_top_eV": -0.05, "rev-vdW-DF2_prefactor_over_the_top_at_300_°C_per_s": "6.9e+11", "log10_rate_constant_per_s": {"rev-vdW-DF2": [4.3, 5.6, 6.6], "r²SCAN+rVV10": [2.9, 4.5, 5.6], "optB88-vdW": [3.9, 5.3, 6.3], "RPBE": [1.2, 3.1, 4.4], "range": [3.1, 2.5, 2.2], "range_without_RPBE": [1.4, 1.1, 1.0]}}, "backward": {"rev-vdW-DF2_zero_point_change_to_the_top_eV": -0.01, "rev-vdW-DF2_prefactor_over_the_top_at_300_°C_per_s": "1.5e+12", "log10_rate_constant_per_s": {"rev-vdW-DF2": [-0.3, 1.9, 3.4], "r²SCAN+rVV10": [-0.7, 1.6, 3.1], "optB88-vdW": [-0.5, 1.7, 3.3], "RPBE": [-1.8, 0.6, 2.3], "range": [1.5, 1.3, 1.1], "range_without_RPBE": [0.4, 0.3, 0.3]}}, "from_the_gas": {"about": "Of an ideal gas that is trapped at every collision, and then either leaves or takes this step, on 15 sites a nm².", "collisions_per_site_and_s_at_10_Pa": [7400.0, 6700.0, 6200.0], "log10_chance_per_collision": {"rev-vdW-DF2": [-7.1, -6.4, -6.0], "r²SCAN+rVV10": [-6.6, -6.1, -5.6], "optB88-vdW": [-6.8, -6.2, -5.7], "RPBE": [-16.7, -14.3, -12.7], "range": [10.1, 8.2, 7.1], "range_without_RPBE": [0.5, 0.3, 0.4]}}}, "in_rev-vdW-DF2": {"apart": {"SiClF3*": "Cl to 1 Ni", "F*": "F to 1 Si", "SiClF2*": "Si to 1 Ni; Cl to 1 Ni"}, "along_the_path": {"before": {"eV_against_the_top_on_the_structures_mesh": -0.19, "parting_Si2–F4_Å": 1.64, "bonded": "Si to 1 Ni; F to 1 Ni; Cl to 1 Ni"}, "top": {"eV_against_the_top_on_the_structures_mesh": 0.0, "parting_Si2–F4_Å": 1.78, "bonded": "Si to 1 Ni; F to 1 Si; Cl to 1 Ni"}, "after": {"eV_against_the_top_on_the_structures_mesh": -1.14, "parting_Si2–F4_Å": 3.5, "bonded": "Si to 1 Ni; F to 1 Si; Cl to 1 Ni"}}, "at_the_top": {"bonds_to_the_slab_Å": {"Si2–Ni(s)": [2.29], "F4–Si(s)": [2.2], "Cl5–Ni(s)": [2.3]}, "own_bonds_Å": {"F1–Si2": 1.6, "Si2–F3": 1.66, "Si2–F4": 1.78, "Si2–Cl5": 2.21}, "bader_charge_e": -0.51, "bader_charges_e": {"F1": -0.83, "Si2": 2.65, "F3": -0.83, "F4": -0.85, "Cl5": -0.64}, "work_function_eV": {"clean": 4.95, "with_it": 5.91}, "d_band_centre_of_the_bonded_atoms_when_clean_eV": -1.34, "largest_move_of_a_slab_atom_Å": 0.15, "wavenumbers_cm-1": "86i 48 61 75 94 135 187 228 274 346 378 391 426 711 848", "structure_Å": "F1 0.00 0.00 3.33; Si2 -0.13 0.85 1.97; F3 1.13 1.88 2.33; F4 -1.41 -0.25 1.43; Cl5 -1.62 2.46 2.27; Ni(s) 0.93 0.75 -0.05; Si(s) -0.62 -0.82 -0.54; Ni(s) -1.72 3.23 0.10"}}, "notes": ["SiClF3* is taken as it lands from the gas, with no full bond from its Si to the slab. A form with one may be much lower, and may be the one in which it lands on another face.", "In RPBE the reactant lies above the free molecule at this structure, so that method's rates here mean little."], "run_times": ["a search for a fragment's poses with the learned potential PET-MAD (77 atoms): 645 s on 16 vCPUs (Intel Xeon).", "a search for a step's saddles with the learned potential PET-MAD (77 atoms): 2,349 s on 16 vCPUs (AMD EPYC).", "rev-vdW-DF2 search for a saddle and its ends in our DFT code, with the learned potential PET-MAD choosing the steps, 2 runs (77 atoms): 464 to 3,588 s each on 16 vCPUs (Intel Xeon).", "rev-vdW-DF2 relaxation of a slab in our DFT code (72 atoms): 23 s on 16 vCPUs (AMD EPYC).", "rev-vdW-DF2 single point on a slab in our DFT code, with a search for lower electronic states, 3 runs (72 to 77 atoms): 17 to 357 s each on 16 vCPUs (AMD EPYC).", "r²SCAN+rVV10 single point on a slab in our DFT code, with a search for lower electronic states, 2 runs (72 to 77 atoms): 100 to 221 s each on 16 vCPUs (AMD EPYC, Intel Xeon).", "optB88-vdW single point on a slab in our DFT code, with a search for lower electronic states, 2 runs (72 to 77 atoms): 37 to 53 s each on 16 vCPUs (AMD EPYC).", "RPBE single point on a slab in our DFT code, with a search for lower electronic states, 2 runs (72 to 77 atoms): 30 to 56 s each on 16 vCPUs (AMD EPYC).", "searches for saddles and their ends with a learned potential, and not DFT (77 atoms): 6 s on one shared H100.", "rev-vdW-DF2 force constants of an adsorbate by finite differences in our DFT code (77 atoms): 525 s on 16 vCPUs (AMD EPYC)."]}